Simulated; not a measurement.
{"formula": "TiCoRuAl", "space_group": "F-43m", "property": "lattice thermal conductivity", "of": {"temperature_K": 300}, "method": {"name": "the phonons' Boltzmann equation with three-phonon, four-phonon and isotope scattering, and wave-like tunnelling between branches, on forces from r²SCAN", "program": "The DFT code, phono3py 4.13 and FourPhonon 1.3, with our own scripts for the force constants", "known_error": "In our test of r²SCAN near 300 K on 44 crystals that are bonded in three dimensions, it lay typically 13% above single crystals' measured values and 50% above polycrystals', and one in ten was off by a factor of 2."}, "notes": ["The conductivity is a mean over directions, for the perfect lattice as it is at 0 K, whether or not that survives to this temperature.", "The force constants were fitted to the forces in 84 randomly displaced supercells, without the long-range forces of Born charges, for which the crystal's gap in r²SCAN is too narrow.", "The strongest bonds set the cubic forces' share, which says little of a loosely held atom.", "The carriers' medians are weighted by the heat that each mode carries, and that of the free path needn't be the product of the other two. These medians follow whichever modes still carry the heat, so more scattering can raise them.", "Branches are counted from the lowest at each wavevector.", "The phonons' mesh has 3,375 wavevectors, and a listed mode's share of the heat is that of all its equivalent wavevectors together. The modes nearest Γ also stand for the longer waves that the mesh misses, so their shares, and those of the lowest frequencies, depend on the mesh.", "The grains' walls are taken to scatter every phonon.", "The crystal is taken as perfectly ordered, and any mixing of its elements on one kind of site, as in a solid solution, would usually lower the conductivity, and greatly if their masses differ widely.", "Wavevectors q are in the reciprocal axes of the conventional cell.", "The remaining notes are on the crystal's structure and ground state.", "In an intermetallic compound, boride, carbide or silicide of a transition metal, the gap in r²SCAN can be too wide as well as too narrow."], "values": {"conductivity_W_per_m_K": 39, "isotopically_pure_conductivity_W_per_m_K": 46, "conductivity_in_100_nm_grains_W_per_m_K": 23, "frequency_below_which_heat_is_carried_in_100_nm_grains_cm-1": {"50%": 160, "90%": 279}, "percent_of_heat_by_the_lowest_three_branches_in_100_nm_grains": 70, "lattice_thermal_diffusivity_mm2_per_s": 14, "isochoric_heat_capacity_MJ_per_m3_K": 2.81, "heat_carriers": {"median_free_path_nm": 55, "median_speed_km_per_s": 3.6, "median_lifetime_ps": 16, "percent_of_heat_capacity_that_carries_half_the_heat": 3.6}, "frequency_below_which_heat_is_carried_cm-1": {"50%": 139, "90%": 255}, "percent_of_heat_by_frequency_cm-1": {"0 to 50": 12, "50 to 100": 22, "100 to 150": 24, "150 to 200": 20, "200 to 250": 12, "250 to 300": 7, "over 300": 4}, "percent_of_heat_by_branch": {"1": 24, "2": 24, "3": 31, "4": 5, "5": 3, "6": 3, "7 to 12": 11}, "modes_that_carry_the_most_heat": [{"branch": 3, "at": "q = (1/15, 1/15, 1/15)", "equivalent_wavevectors": 8, "frequency_cm-1": 46, "speed_km_per_s": 7.0, "lifetime_ps": 97, "percent_of_heat": 4.1}, {"branch": 3, "at": "q = (2/15, 0, 0)", "equivalent_wavevectors": 6, "frequency_cm-1": 54, "speed_km_per_s": 7.0, "lifetime_ps": 83, "percent_of_heat": 2.5}, {"branch": 3, "at": "q = (1/5, 1/15, 1/15)", "equivalent_wavevectors": 24, "frequency_cm-1": 87, "speed_km_per_s": 6.5, "lifetime_ps": 28, "percent_of_heat": 2.3}, {"branch": 1, "at": "q = (1/15, 1/15, 1/15)", "equivalent_wavevectors": 8, "frequency_cm-1": 27, "speed_km_per_s": 4.2, "lifetime_ps": 130, "percent_of_heat": 2.0}, {"branch": 2, "at": "q = (1/15, 1/15, 1/15)", "equivalent_wavevectors": 8, "frequency_cm-1": 27, "speed_km_per_s": 4.2, "lifetime_ps": 130, "percent_of_heat": 2.0}, {"branch": 3, "at": "q = (2/15, 2/15, 0)", "equivalent_wavevectors": 12, "frequency_cm-1": 75, "speed_km_per_s": 6.8, "lifetime_ps": 34, "percent_of_heat": 1.6}, {"branch": 3, "at": "q = (1/3, 1/5, 1/15)", "equivalent_wavevectors": 48, "frequency_cm-1": 147, "speed_km_per_s": 5.5, "lifetime_ps": 16, "percent_of_heat": 1.6}, {"branch": 1, "at": "q = (1/5, 1/15, 1/15)", "equivalent_wavevectors": 24, "frequency_cm-1": 51, "speed_km_per_s": 4.1, "lifetime_ps": 42, "percent_of_heat": 1.4}], "heat_capacity_weighted_anharmonic_linewidth_percent_of_frequency": 0.22, "cubic_forces_at_classical_thermal_displacements_percent_of_harmonic": 9, "four_phonon_percent_of_heat_carrying_phonons_scattering": 4, "tunnelling_percent_of_conductivity": 0}, "structure": {"cell": {"a": 5.917}, "sites": [["Ti", "4a", 0, 0, 0], ["Co", "4c", 0.25, 0.25, 0.25], ["Ru", "4d", 0.75, 0.75, 0.75], ["Al", "4b", 0.5, 0.5, 0.5]], "relaxed_in": "r²SCAN", "starting_structure": "a calculated one, made by putting other elements into a structure from the Materials Project or the Crystallography Open Database and relaxing it with the learned potential PET-OMat"}, "ground_state": {"method": "r²SCAN", "program": "dft", "energy_above_hull_meV_per_atom": 0, "magnetic_order": "none"}, "notes_on_the_results": {"notes": ["The conductivity would be 5% higher without four-phonon scattering, and 3% lower in the relaxation-time approximation.", "Our own correction for the longest sound waves, which phono3py's mesh samples poorly, gives 7% of the conductivity.", "By the fitted force constants, the lowest optical mode at Γ is 254 cm⁻¹, with 72% of its kinetic energy on Co and 22% on Ru; and the lowest mode of the waves that double the cell, at L, is 160 cm⁻¹, moving the atoms mostly across the wavevector, with 73% of its kinetic energy on Ru and 19% on Ti. A mode can be low because its atoms are heavy, so these shares needn't show which atom is held most loosely.", "A separate calculation of its harmonic spectrum, by frozen waves, found no imaginary mode at its own wavevectors."]}, "run_times": {"this_property": ["Drawing of randomly displaced supercells: 1 s on 4 vCPUs (Intel Xeon).", "r²SCAN single point, 88 runs: from 10 s (20 atoms, 72 k-points) to 47 s (32 atoms, 120 k-points) on 16 vCPUs (AMD EPYC), summing to 28 min.", "phono3py and FourPhonon, phonon Boltzmann transport with three-phonon scattering and randomly sampled four-phonon processes, after a fit of force constants to given forces (4 atoms, 3,375 three-phonon q-points): 1.9 min on 16 vCPUs (AMD EPYC).", "Together these used 7.9 vCPU-hours."]}}